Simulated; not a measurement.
{"formula": "Sr3Fe2O5Cl2", "space_group": "I4/mmm", "property": "altermagnetism and spin splitting", "method": {"name": "r²SCAN+U (U = 2.5 eV on Fe)", "program": "dft", "known_error": "Its classing of a given order agreed with a second analysis for all 137 antiferromagnets in our tests, so it is as sure as the calculated order and structure."}, "notes": ["The remaining notes are on the crystal's structure and ground state.", "In our tests on oxides, the gap in r²SCAN with a U missed measured ones by 0.5 eV on average, and was about as often too wide as too narrow.", "r²SCAN+U can choose the wrong magnetic order, or give one to a crystal that really has none."], "structure": {"cell": {"a": 3.953, "c": 23.923}, "sites": [["Sr", "2a", 0, 0, 0], ["Sr", "4e", 0, 0, 0.1559], ["Fe", "4e", 0, 0, 0.4215], ["O", "2b", 0, 0, 0.5], ["O", "8g", 0, 0.5, 0.0894], ["Cl", "4e", 0, 0, 0.2959]], "relaxed_in": "r²SCAN+U (U = 2.5 eV on Fe)", "starting_structure": "a measured one from the Crystallography Open Database"}, "values": {"is_altermagnet": false, "largest_spin_moment_within_a_sphere_μB": 3.76}, "measured": ["Measured: ordered moment 4.4 μB (for Fe, neutron powder diffraction at low temperature)."], "ground_state": {"method": "r²SCAN+U", "program": "dft", "energy_above_hull_meV_per_atom": 0, "magnetic_order": "antiferromagnetic"}, "notes_on_the_results": {"notes": ["In the calculated order, spins are opposed in all of the Fe–Fe pairs at 3.76 Å and in all at 3.95 Å. The real crystal's pattern can be another.", "It isn't an altermagnet, since a translation takes one spin's atoms to the other's, which makes the two spins' bands the same at every k-point. None of the orders that were searched is one."]}}